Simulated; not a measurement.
{"material": "amorphous SiO₂/largely crystalline HfO₂ with an oxide layer of 50% Pa and 50% Ti, at 3.6×10¹⁴ cations/cm²", "family": "thinner and thicker dipole layers between amorphous silica and largely crystalline hafnia", "design": {"dopant": "Pa", "codopant": "Ti", "share": 50, "cations": 4}, "added_cations_1e14_per_cm2": {"Pa": 1.81, "Ti": 1.81}, "method": "Learned potentials made this structure. NEP89 quenched the two films, and PET-MAD relaxed them, and then, with every mass set to 25 u, melted the middle of the stack at 5000 K, held it at 3200 K for 4.5 ps, cooled it to 1400 K in 9 ps and then to 100 K, and relaxed it. r²SCAN at 500 eV (PAW, Γ point, dipole correction) then relaxed it for up to 12 steps, towards 0.12 eV/Å. Atoms tagged 0 stayed where the potentials put them, and those tagged 2 moved as one body. The undoped stacks' and crystalline oxides' values were calculated beforehand in the DFT code, with the same PAW files. A threshold shift is the vacuum step of a blank, which is the same stack with a layer of HfO₂, less this stack's. The blank's layer has as many cations as this one. What HSE06 adds to the blank is taken from a blank with eight. No cell was tested for whether bonds still join the silica to the hafnia.", "check_against_measurements": "At this dose the method failed its check. With La, Al and Y, mean shifts from the blank were 0.165 V off, where predicting no shift gives 0.166, though the three came out in the measured order. From the stack with no layer, which wasn't the check's zero, they were 0.05 V off. The measured values were interpolated or scaled from other doses, and the other elements and quantities are unchecked at this one. No measured shift was compared for Pa. Measured with Ti alone, in other stacks: about +0.25 V for 1 nm of its oxide (Maeng et al., Applied Physics Letters 96, 082905, 2010).", "limits": "There is no silicon channel, gate metal or fixed charge, and the layer was put at the interface by hand. The potentials have no explicit long-range electrostatics. PET-MAD's energies favour large dipoles more than r²SCAN's do, so it probably exaggerates differences between layers. The slab's free faces can set its gap. The melt's height is fixed by an assumed volume for each oxide, which the added thickness mostly repeats.", "note": "This is one small glass. Its step scatters from glass to glass by 0.6 to 1.2 V, depending on the layer, so only the mean of many is a prediction. A state's shares are as the DFT code divides it among the atoms, and another division would give other shares.", "zero_of_the_shifts": "The blank only adds HfO₂ to HfO₂, which should shift nothing, yet its vacuum step lies 0.21 ± 0.05 V from that of the stack with no layer, for an unknown cause. So the zero of these shifts is unsure by about that much, and those from the blank were mostly more negative than the measured ones. This layer's mean shift is negative from the blank and positive from the stack with no layer, so the calculation doesn't show which way it moves a threshold.", "threshold_shift_of_all_cells_V": {"mean": -0.113, "standard_error": 0.058, "cells": 128, "mean_from_the_stack_with_no_layer": 0.1}, "r2SCAN": {"vacuum_step_hafnia_less_silica_eV": -1.54, "slab_gap_eV": 2.55, "highest_filled_state_shares": {"O": 0.94, "Si": 0.0, "Hf": 0.06, "Pa": 0.0, "Ti": 0.0}, "lowest_empty_state_shares": {"O": 0.09, "Si": 0.0, "Hf": 0.0, "Pa": 0.9, "Ti": 0.0}, "threshold_shift_V": 0.624, "largest_force_left_eV_per_angstrom": 0.1, "dopants": {"Pa": {"effective_coordination_number": 5.39, "oxygen_bond_angstrom": 2.179, "share_of_its_oxygens_on_Si": 0.3, "share_of_its_oxygens_on_Hf": 0.7}, "Ti": {"effective_coordination_number": 4.27, "oxygen_bond_angstrom": 1.853, "share_of_its_oxygens_on_Si": 0.67, "share_of_its_oxygens_on_Hf": 0.22}}, "Si_O_Si_bridges": 42, "oxygens_on_one_Si": 12, "O_O_bonds": 0}, "structure_from_the_learned_potentials": {"cell_angstrom": [10.5, 10.5, 28.0], "elements": "O Si O O O O O O Si Si O O O Si O O O Si O O Si O O O Si Si O Si Si Si Si O O O O O O Si Si O Si O Si O O O O O Si Si O O O Si O O O Si O O Si O Si O O Si Si O O O O O Hf O O O Hf O O O O O O O O O Hf O Hf O O O O O O O Hf O O O O O Hf O Hf O O O Hf O Hf Hf Hf O O O Hf O Hf Hf O O O Hf Hf O Hf O Hf O O Hf O O O Hf O Hf Hf Hf O Hf O O O Pa O O O O O Ti O Pa Ti O O", "tags": "1100001100011111010100011011000110001000100101011100010010010101011010002121112222112222121221221112211112122222121211112112212221221111121221111111111111111", "positions_angstrom": [[9.439, 3.438, 16.049], [0.898, 1.012, 9.505], [7.84, 9.416, 5.78], [8.157, 5.403, 7.57], [1.144, 0.239, 6.027], [3.814, 4.537, 5.768], [6.327, 9.113, 10.702], [6.385, 1.046, 9.95], [5.002, 1.686, 6.302], [2.759, 5.348, 6.73], [5.724, 2.92, 5.557], [3.472, 9.72, 12.083], [4.183, 10.045, 9.541], [3.067, 9.459, 10.541], [2.225, 7.495, 12.952], [8.914, 6.45, 11.826], [7.448, 3.324, 9.078], [9.92, 6.534, 10.578], [1.737, 1.59, 8.149], [7.638, 6.332, 14.053], [8.158, 5.497, 5.942], [0.932, 2.723, 5.829], [3.029, 6.828, 6.149], [9.403, 5.253, 9.702], [2.366, 6.748, 11.514], [9.995, 9.21, 8.832], [9.896, 8.118, 10.074], [1.064, 1.897, 12.561], [6.322, 9.556, 6.346], [4.019, 7.942, 6.764], [8.679, 4.283, 8.62], [5.356, 5.8, 10.086], [1.515, 3.066, 15.67], [1.177, 5.092, 6.629], [6.14, 9.698, 7.964], [0.122, 8.522, 5.784], [10.394, 2.513, 13.578], [4.744, 5.787, 8.626], [5.435, 4.437, 6.011], [9.903, 0.354, 8.882], [8.623, 7.297, 13.161], [5.652, 0.36, 5.686], [0.051, 3.935, 6.407], [4.248, 0.686, 16.927], [9.838, 3.474, 7.802], [4.957, 3.299, 10.182], [8.956, 8.503, 7.82], [1.718, 10.28, 10.178], [0.092, 3.49, 14.899], [6.054, 2.466, 9.246], [4.578, 7.365, 8.201], [5.369, 8.294, 5.932], [9.338, 4.465, 5.453], [6.375, 8.987, 12.331], [8.583, 6.984, 5.542], [2.973, 9.179, 6.674], [0.689, 1.918, 10.897], [1.333, 9.26, 6.631], [5.412, 1.902, 7.848], [1.355, 0.374, 13.119], [9.041, 8.372, 6.198], [2.89, 7.834, 10.419], [1.845, 1.586, 6.529], [0.946, 6.17, 10.999], [5.596, 4.886, 7.573], [4.811, 4.661, 11.104], [5.8, 10.081, 9.511], [3.397, 1.702, 6.12], [2.33, 2.918, 12.866], [3.217, 5.222, 8.313], [0.969, 8.95, 8.187], [6.674, 5.241, 5.312], [6.508, 7.71, 22.261], [3.981, 2.576, 15.21], [10.464, 5.971, 22.635], [1.435, 5.793, 19.186], [7.968, 2.201, 16.756], [9.294, 2.555, 18.914], [2.406, 9.467, 22.682], [5.21, 9.459, 22.631], [2.724, 4.212, 20.858], [0.005, 4.223, 20.671], [4.153, 9.544, 18.903], [9.952, 7.666, 13.925], [2.406, 5.962, 22.676], [7.98, 0.713, 20.87], [6.506, 0.71, 22.258], [7.652, 9.464, 22.688], [0.039, 4.388, 18.556], [0.011, 0.714, 20.674], [5.516, 7.657, 12.796], [10.456, 2.474, 22.625], [2.73, 0.712, 20.867], [1.283, 2.728, 18.412], [5.261, 7.704, 20.673], [7.983, 7.717, 20.877], [0.533, 7.009, 15.382], [4.147, 7.661, 17.042], [4.077, 2.301, 18.977], [5.254, 4.209, 20.665], [2.4, 2.466, 22.677], [6.817, 9.471, 18.903], [3.002, 9.371, 16.821], [9.615, 9.44, 18.972], [2.877, 2.295, 17.188], [0.013, 7.728, 20.682], [1.75, 0.432, 17.454], [7.977, 4.218, 20.865], [3.844, 5.961, 21.148], [7.647, 2.464, 22.676], [9.095, 5.967, 21.161], [1.256, 4.216, 22.254], [2.728, 6.173, 17.632], [5.259, 0.706, 20.67], [3.74, 9.955, 14.799], [5.209, 5.955, 22.627], [5.685, 7.609, 18.384], [6.517, 2.63, 18.082], [0.025, 7.457, 18.572], [8.162, 9.339, 17.328], [5.205, 2.462, 22.624], [2.463, 6.094, 15.546], [3.366, 5.365, 11.657], [1.262, 7.717, 22.265], [1.257, 0.716, 22.259], [4.138, 6.028, 19.089], [3.846, 9.463, 21.153], [7.652, 5.96, 22.686], [9.09, 2.467, 21.151], [6.477, 5.737, 18.268], [10.462, 9.475, 22.646], [3.841, 2.463, 21.147], [3.632, 4.266, 17.283], [6.797, 0.37, 16.708], [9.304, 0.679, 17.0], [5.497, 0.559, 18.569], [1.684, 8.716, 15.303], [6.502, 4.211, 22.253], [0.098, 0.938, 18.528], [9.099, 9.467, 21.165], [2.731, 7.715, 20.87], [5.297, 4.25, 18.57], [1.798, 8.067, 17.884], [9.251, 5.92, 19.076], [0.497, 4.979, 14.353], [2.922, 4.408, 14.337], [6.855, 8.017, 16.823], [6.891, 2.35, 15.062], [0.469, 5.755, 17.042], [4.782, 5.409, 14.728], [6.02, 10.35, 13.162], [5.943, 6.038, 13.547], [7.9, 8.688, 12.772], [5.382, 0.973, 14.835], [2.395, 9.401, 13.569], [5.739, 4.57, 12.399], [9.706, 8.012, 16.77]]}, "structure_after_r2SCAN": {"cell_angstrom": [10.5, 10.5, 28.0], "elements": "O Si O O O O O O Si Si O O O Si O O O Si O O Si O O O Si Si O Si Si Si Si O O O O O O Si Si O Si O Si O O O O O Si Si O O O Si O O O Si O O Si O Si O O Si Si O O O O O Hf O O O Hf O O O O O O O O O Hf O Hf O O O O O O O Hf O O O O O Hf O Hf O O O Hf O Hf Hf Hf O O O Hf O Hf Hf O O O Hf Hf O Hf O Hf O O Hf O O O Hf O Hf Hf Hf O Hf O O O Pa O O O O O Ti O Pa Ti O O", "tags": "1100001100011111010100011011000110001000100101011100010010010101011010002121112222112222121221221112211112122222121211112112212221221111121221111111111111111", "positions_angstrom": [[9.702, 3.448, 15.952], [0.891, 1.004, 9.471], [7.84, 9.416, 5.78], [8.157, 5.403, 7.57], [1.144, 0.239, 6.027], [3.814, 4.537, 5.768], [6.286, 9.0, 10.594], [6.354, 1.018, 9.959], [5.002, 1.686, 6.302], [2.759, 5.348, 6.73], [5.724, 2.92, 5.557], [3.552, 9.602, 11.939], [4.147, 10.026, 9.441], [3.039, 9.407, 10.426], [2.192, 7.474, 12.863], [8.741, 6.472, 11.682], [7.448, 3.324, 9.078], [9.854, 6.545, 10.529], [1.737, 1.59, 8.149], [7.786, 6.318, 14.013], [8.158, 5.497, 5.942], [0.932, 2.723, 5.829], [3.029, 6.828, 6.149], [9.406, 5.238, 9.68], [2.285, 6.733, 11.423], [9.995, 9.21, 8.832], [9.885, 8.138, 10.073], [1.141, 1.891, 12.443], [6.322, 9.556, 6.346], [4.019, 7.942, 6.764], [8.679, 4.283, 8.62], [5.356, 5.771, 10.095], [1.725, 3.124, 15.394], [1.177, 5.092, 6.629], [6.14, 9.698, 7.964], [0.122, 8.522, 5.784], [10.476, 2.478, 13.465], [4.744, 5.787, 8.626], [5.435, 4.437, 6.011], [9.903, 0.354, 8.882], [8.639, 7.326, 13.039], [5.652, 0.36, 5.686], [0.051, 3.935, 6.407], [4.461, 0.63, 16.623], [9.838, 3.474, 7.802], [4.943, 3.274, 10.168], [8.956, 8.503, 7.82], [1.702, 10.272, 10.157], [0.264, 3.534, 14.691], [6.058, 2.447, 9.243], [4.578, 7.365, 8.201], [5.369, 8.294, 5.932], [9.338, 4.465, 5.453], [6.341, 8.906, 12.214], [8.583, 6.984, 5.542], [2.973, 9.179, 6.674], [0.692, 1.934, 10.824], [1.333, 9.26, 6.631], [5.412, 1.902, 7.848], [1.468, 0.383, 13.004], [9.041, 8.372, 6.198], [2.796, 7.792, 10.296], [1.845, 1.586, 6.529], [0.851, 6.162, 10.987], [5.596, 4.886, 7.573], [4.711, 4.639, 11.056], [5.764, 10.063, 9.483], [3.397, 1.702, 6.12], [2.42, 2.905, 12.679], [3.217, 5.222, 8.313], [0.969, 8.95, 8.187], [6.674, 5.241, 5.312], [6.668, 7.57, 21.865], [4.184, 2.478, 14.867], [10.624, 5.831, 22.238], [1.595, 5.63, 18.778], [8.212, 2.118, 16.528], [9.414, 2.395, 18.506], [2.566, 9.328, 22.286], [5.37, 9.319, 22.235], [2.884, 4.072, 20.462], [0.165, 4.083, 20.275], [4.33, 9.436, 18.521], [10.051, 7.731, 13.598], [2.566, 5.822, 22.279], [8.14, 0.573, 20.474], [6.666, 0.571, 21.862], [7.812, 9.324, 22.291], [0.176, 4.277, 18.111], [0.171, 0.574, 20.278], [5.543, 7.579, 12.779], [10.616, 2.335, 22.229], [2.89, 0.572, 20.47], [1.418, 2.594, 18.084], [5.421, 7.564, 20.276], [8.143, 7.577, 20.48], [0.716, 6.93, 14.94], [4.327, 7.546, 16.675], [4.22, 2.214, 18.62], [5.414, 4.069, 20.269], [2.56, 2.327, 22.28], [6.997, 9.332, 18.537], [3.211, 9.274, 16.569], [9.772, 9.314, 18.586], [3.02, 2.194, 16.914], [0.173, 7.588, 20.286], [1.939, 0.338, 17.127], [8.137, 4.078, 20.468], [4.004, 5.822, 20.752], [7.807, 2.324, 22.28], [9.255, 5.827, 20.764], [1.416, 4.076, 21.858], [2.887, 6.074, 17.248], [5.419, 0.566, 20.274], [3.902, 9.901, 14.586], [5.369, 5.815, 22.23], [5.866, 7.469, 18.007], [6.671, 2.473, 17.794], [0.207, 7.329, 18.178], [8.356, 9.211, 16.949], [5.365, 2.322, 22.227], [2.653, 5.983, 15.152], [3.262, 5.348, 11.523], [1.422, 7.577, 21.868], [1.417, 0.576, 21.863], [4.306, 5.895, 18.694], [4.006, 9.323, 20.757], [7.812, 5.82, 22.289], [9.25, 2.328, 20.755], [6.665, 5.609, 17.913], [10.622, 9.335, 22.249], [4.001, 2.323, 20.75], [3.783, 4.148, 16.895], [7.004, 0.278, 16.379], [9.508, 0.557, 16.602], [5.722, 0.441, 18.237], [1.84, 8.661, 15.106], [6.662, 4.072, 21.857], [0.27, 0.793, 18.158], [9.259, 9.328, 20.769], [2.891, 7.575, 20.473], [5.458, 4.142, 18.185], [2.008, 7.971, 17.629], [9.421, 5.784, 18.673], [0.536, 4.986, 14.048], [3.274, 4.287, 14.125], [7.015, 7.918, 16.439], [7.116, 2.307, 14.84], [0.674, 5.735, 16.656], [5.096, 5.345, 14.842], [5.991, 10.344, 12.897], [6.077, 5.996, 13.568], [7.864, 8.707, 12.729], [5.62, 0.89, 14.655], [2.497, 9.404, 13.441], [5.44, 4.511, 12.48], [9.879, 7.911, 16.384]]}, "run_times": ["melt and quench of 2 cells with the learned potential PET-MAD, 64 runs (157 atoms): 2,881 to 5,072 s each on 4 vCPUs (AMD EPYC, Intel Xeon).", "r²SCAN relaxation, 128 runs (157 atoms): 194 to 1,286 s each on 16 vCPUs (AMD EPYC, Intel Xeon).", "HSE06 single point, 4 runs (157 atoms): 409 to 692 s each on 16 vCPUs (AMD EPYC)."]}